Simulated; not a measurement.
{"formula": "Rb4CdF6", "space_group": "R-3c", "property": "effective masses", "method": {"name": "r²SCAN without spin–orbit coupling or phonons, as the bare bands' conductivity masses, averaged over each edge's carriers at 300 K", "program": "The DFT code and BoltzTraP2 26.3.1", "known_error": "We have no test on bands as narrow as its holes', whose masses depend strongly on the functional, and whose real carriers often hop as small polarons, while in our tests the electrons' masses of 12 semiconductors were 8% off HSE06's."}, "notes": ["A carrier's mass is the harmonic mean over directions.", "The distance to the next band is the least at one k-point, among the states within 0.1 eV of the edge.", "Coordinates of k are in the reciprocal axes of the conventional cell.", "The remaining notes are on the crystal's structure and ground state.", "The gap of a halide in r²SCAN is typically 25 to 35% too narrow, by our tests."], "values": {"electron_mass_mₑ": 0.53, "electron_density_of_states_mass_mₑ": 0.52, "effective_density_of_conduction_states_at_300_K_per_cm3": 9.4e+18, "conduction_bottom_at": "Γ", "distance_to_the_next_conduction_band_eV": 1.65, "hole_mass_mₑ": 26, "hole_masses_by_direction_mₑ": {"in the ab plane": 26, "along c": 26}, "hole_density_of_states_mass_mₑ": 24, "effective_density_of_valence_states_at_300_K_per_cm3": 2.9e+21, "valence_top_at": "zone-boundary point k = (0, 0.5, 1)", "distance_to_the_next_valence_band_eV": 0.0}, "structure": {"cell": {"a": 10.659, "c": 13.401}, "sites": [["Rb", "6a", 0, 0, 0.25], ["Rb", "18e", 0.3647, 0, 0.25], ["Cd", "6b", 0, 0, 0], ["F", "36f", 0.0236, 0.1819, 0.4025]], "relaxed_in": "r²SCAN", "starting_structure": "a calculated one from the Alexandria database"}, "ground_state": {"method": "r²SCAN", "program": "dft", "energy_above_hull_meV_per_atom": 1, "magnetic_order": "none"}, "run_times": {"this_property": ["r²SCAN single point with band energies, 5 runs (22 atoms, 3×3×3 k-mesh): from 8 s (bands at 23 k-points) to 33 s (bands at 320 k-points) on 16 vCPUs, summing to 87 s.", "BoltzTraP2, band interpolation and Boltzmann transport (22 atoms, 5 bands, 164 irreducible k-points): 3 s on 4 vCPUs (AMD EPYC).", "Together these used 23 vCPU-minutes."]}}